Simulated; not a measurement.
{"material": "amorphous Zr₀.₈Hf₀.₂O₂ on 4H-SiC", "family": "amorphous insulators on GaN and silicon carbide", "design": {"channel": "4H-SiC", "host": "Zr", "guest": "Hf", "share": 0.2, "nitrogen": 0}, "what": "one periodic stack of amorphous Zr₀.₈Hf₀.₂O₂ and 4H-SiC(0001), with two interfaces", "formula": "Hf6Zr24C120H24O72Si120", "method": "Quenched from the melt with the learned potential PET-MAD, and partly relaxed in r²SCAN with the channel's inner planes held. The barriers use this stack's line-up, HSE06 edges for the channel, and dielectric-dependent PBE0 edges for the vibrating glass. The channel is two mirrored halves, whose backs are capped with hydrogen and face each other across a gap.", "check_against_measurements": {"summary": "Barriers for holes were compared with 18 photoemission values from three groups, mostly of simple oxides on GaN. A change of insulator within one group's values was 0.63 eV off, against 1.03 eV for predicting no change, but among the metal oxides alone it was hardly better than predicting no change. Barriers for electrons failed the same check (1.6 eV off, no better than no change), and oxynitrides, the interface's own dipole and the other properties are unchecked.", "properties": {"barrier for holes": {"bar": "missed, with an error in a change of 0.63 eV, where 0.5 was allowed and predicting no change gives 1.03", "least_change_taken_as_resolved": "0.65 eV"}}, "failed": {"barrier for electrons": "an error in a change of 1.63 eV, against a bar of 0.50 and 1.60 for predicting no change"}}, "known_limit": "Against 12 measured cases on GaN and SiC, ten of this method's conduction edges were within about 0.8 eV, as often high as low. MgO's was about 3 eV too low, and that of an oxide of Al and Ti 1.5 eV too high. So a change in the barrier for electrons between insulators was no better than predicting none.", "caveats": ["By our own rule, a cell is partly crystallised if its cations' strongest Bragg peak is over half a perfect crystal's. Glassy ones have 0.15 to 0.4 of it, and some lie between.", "The hybrid's gaps of these glasses can miss those of real films by about 2 eV either way. Silica's is 9.9 eV against a measured 8.9 (Afanas'ev and Stesmans, 2000), and MgO's barriers on GaN are 2.3 eV for holes and 0.1 for electrons, against a measured 1.2 and 2.8 (Supardan and colleagues, 2019)."], "quench_ps": 13.8, "partly_crystallised": false, "strongest_bragg_peak_of_the_cations": 0.385, "barriers_ev": {"electrons": 0.331, "holes": 2.054}, "r2scan_gap_at_one_k_point_ev": 2.849, "largest_force_left_ev_angstrom": 0.046, "structure_from_learned_potential": {"lattice_angstrom": [[9.228, 5.328, 0.0], [-9.228, 5.328, 0.0], [0.0, 0.0, 43.245]], "sites_fractional": [["Si", 0.0037, 0.5021, 0.633], ["Si", 0.1635, 0.8335, 0.6329], ["Si", 0.9994, 0.998, 0.633], ["Si", 0.1654, 0.3327, 0.6335], ["Si", 0.3363, 0.6718, 0.6335], ["Si", 0.3356, 0.168, 0.6329], ["Si", 0.4994, 0.5004, 0.6367], ["Si", 0.6659, 0.8332, 0.6334], ["Si", 0.5028, 0.0015, 0.6342], ["Si", 0.666, 0.3344, 0.6336], ["Si", 0.8326, 0.6667, 0.6333], ["Si", 0.8331, 0.1721, 0.6345], ["C", 0.1684, 0.6687, 0.6187], ["C", 0.3345, 0.9997, 0.6197], ["C", 0.1666, 0.1666, 0.619], ["C", 0.3337, 0.5014, 0.6207], ["C", 0.5012, 0.8357, 0.6186], ["C", 0.5007, 0.3367, 0.6195], ["C", 0.6646, 0.6653, 0.6198], ["C", 0.8336, 0.003, 0.6203], ["C", 0.6665, 0.1678, 0.619], ["C", 0.835, 0.5004, 0.6197], ["C", 0.9983, 0.833, 0.6181], ["C", 0.0005, 0.3343, 0.6189], ["Si", 0.167, 0.667, 0.5753], ["Si", 0.3338, 0.9999, 0.5757], ["Si", 0.1665, 0.1666, 0.5755], ["Si", 0.3338, 0.5003, 0.5762], ["Si", 0.5001, 0.8339, 0.5754], ["Si", 0.5002, 0.3345, 0.5758], ["Si", 0.6657, 0.6658, 0.5759], ["Si", 0.8333, 0.0007, 0.576], ["Si", 0.6665, 0.1666, 0.5756], ["Si", 0.8336, 0.5, 0.5757], ["Si", 0.9996, 0.8333, 0.5751], ["Si", 0.9999, 0.3333, 0.5754], ["C", 0.1667, 0.5, 0.561], ["C", 0.3333, 0.8333, 0.561], ["C", 0.1667, 1.0, 0.561], ["C", 0.3333, 0.3333, 0.561], ["C", 0.5, 0.6667, 0.561], ["C", 0.5, 0.1667, 0.561], ["C", 0.6667, 0.5, 0.561], ["C", 0.8333, 0.8333, 0.561], ["C", 0.6667, 1.0, 0.561], ["C", 0.8333, 0.3333, 0.561], ["C", 0.0, 0.6667, 0.561], ["C", 0.0, 0.1667, 0.561], ["Si", 0.1667, 0.5, 0.5172], ["Si", 0.3333, 0.8333, 0.5172], ["Si", 0.1667, 1.0, 0.5172], ["Si", 0.3333, 0.3333, 0.5172], ["Si", 0.5, 0.6667, 0.5172], ["Si", 0.5, 0.1667, 0.5172], ["Si", 0.6667, 0.5, 0.5172], ["Si", 0.8333, 0.8333, 0.5172], ["Si", 0.6667, 1.0, 0.5172], ["Si", 0.8333, 0.3333, 0.5172], ["Si", 0.0, 0.6667, 0.5172], ["Si", 0.0, 0.1667, 0.5172], ["C", 0.1667, 0.6667, 0.5027], ["C", 0.3333, 0.0, 0.5027], ["C", 0.1667, 0.1667, 0.5027], ["C", 0.3333, 0.5, 0.5027], ["C", 0.5, 0.8333, 0.5027], ["C", 0.5, 0.3333, 0.5027], ["C", 0.6667, 0.6667, 0.5027], ["C", 0.8333, 0.0, 0.5027], ["C", 0.6667, 0.1667, 0.5027], ["C", 0.8333, 0.5, 0.5027], ["C", 0.0, 0.8333, 0.5027], ["C", 0.0, 0.3333, 0.5027], ["Si", 0.1667, 0.6667, 0.459], ["Si", 0.3333, 0.0, 0.459], ["Si", 0.1667, 0.1667, 0.459], ["Si", 0.3333, 0.5, 0.459], ["Si", 0.5, 0.8333, 0.459], ["Si", 0.5, 0.3333, 0.459], ["Si", 0.6667, 0.6667, 0.459], ["Si", 0.8333, 0.0, 0.459], ["Si", 0.6667, 0.1667, 0.459], ["Si", 0.8333, 0.5, 0.459], ["Si", 0.0, 0.8333, 0.459], ["Si", 0.0, 0.3333, 0.459], ["C", 1.0, 0.5, 0.4446], ["C", 0.1667, 0.8333, 0.4446], ["C", 0.0, 0.0, 0.4446], ["C", 0.1667, 0.3333, 0.4446], ["C", 0.3333, 0.6667, 0.4446], ["C", 0.3333, 0.1667, 0.4446], ["C", 0.5, 0.5, 0.4446], ["C", 0.6667, 0.8333, 0.4446], ["C", 0.5, 1.0, 0.4446], ["C", 0.6667, 0.3333, 0.4446], ["C", 0.8333, 0.6667, 0.4446], ["C", 0.8333, 0.1667, 0.4446], ["Si", 1.0, 0.5, 0.4008], ["Si", 0.1667, 0.8333, 0.4008], ["Si", 0.0, 0.0, 0.4008], ["Si", 0.1667, 0.3333, 0.4008], ["Si", 0.3333, 0.6667, 0.4008], ["Si", 0.3333, 0.1667, 0.4008], ["Si", 0.5, 0.5, 0.4008], ["Si", 0.6667, 0.8333, 0.4008], ["Si", 0.5, 1.0, 0.4008], ["Si", 0.6667, 0.3333, 0.4008], ["Si", 0.8333, 0.6667, 0.4008], ["Si", 0.8333, 0.1667, 0.4008], ["C", 0.1667, 0.6667, 0.3862], ["C", 0.3333, 0.0, 0.3862], ["C", 0.1667, 0.1667, 0.3862], ["C", 0.3333, 0.5, 0.3862], ["C", 0.5, 0.8333, 0.3862], ["C", 0.5, 0.3333, 0.3862], ["C", 0.6667, 0.6667, 0.3862], ["C", 0.8333, 0.0, 0.3862], ["C", 0.6667, 0.1667, 0.3862], ["C", 0.8333, 0.5, 0.3862], ["C", 0.0, 0.8333, 0.3862], ["C", 0.0, 0.3333, 0.3862], ["H", 0.1667, 0.6667, 0.3615], ["H", 0.3333, 0.0, 0.3615], ["H", 0.1667, 0.1667, 0.3615], ["H", 0.3333, 0.5, 0.3615], ["H", 0.5, 0.8333, 0.3615], ["H", 0.5, 0.3333, 0.3615], ["H", 0.6667, 0.6667, 0.3615], ["H", 0.8333, 0.0, 0.3615], ["H", 0.6667, 0.1667, 0.3615], ["H", 0.8333, 0.5, 0.3615], ["H", 0.0, 0.8333, 0.3615], ["H", 0.0, 0.3333, 0.3615], ["Si", 0.0031, 0.5036, 0.0005], ["Si", 0.1711, 0.8397, 0.0014], ["Si", 0.9963, 0.0002, 0.9978], ["Si", 0.1673, 0.3344, 0.9992], ["Si", 0.3382, 0.6681, 0.0005], ["Si", 0.3361, 0.1675, 0.9991], ["Si", 0.4996, 0.5003, 0.9955], ["Si", 0.6689, 0.8383, 0.0014], ["Si", 0.5017, 0.003, 0.0005], ["Si", 0.6712, 0.3363, 0.9981], ["Si", 0.8384, 0.6665, 0.0009], ["Si", 0.8323, 0.1664, 0.0011], ["C", 0.1703, 0.6699, 0.0145], ["C", 0.3366, 0.0034, 0.0152], ["C", 0.1665, 0.166, 0.0128], ["C", 0.3356, 0.4998, 0.0134], ["C", 0.5017, 0.8359, 0.0149], ["C", 0.503, 0.3367, 0.0123], ["C", 0.6676, 0.6669, 0.0127], ["C", 0.8351, 0.0015, 0.0156], ["C", 0.667, 0.1693, 0.0144], ["C", 0.8355, 0.5002, 0.0149], ["C", 0.002, 0.8371, 0.014], ["C", 0.0014, 0.3355, 0.0143], ["Si", 0.1673, 0.6671, 0.0583], ["Si", 0.334, 0.0009, 0.0585], ["Si", 0.1663, 0.1662, 0.0574], ["Si", 0.3341, 0.4995, 0.0576], ["Si", 0.5002, 0.8339, 0.0585], ["Si", 0.5006, 0.3344, 0.057], ["Si", 0.6662, 0.6659, 0.0575], ["Si", 0.834, 0.0002, 0.0586], ["Si", 0.6665, 0.1674, 0.0581], ["Si", 0.8334, 0.4996, 0.0583], ["Si", 0.0003, 0.8345, 0.0581], ["Si", 0.0004, 0.3338, 0.0581], ["C", 0.1667, 0.5, 0.0727], ["C", 0.3333, 0.8333, 0.0727], ["C", 0.1667, 1.0, 0.0727], ["C", 0.3333, 0.3333, 0.0727], ["C", 0.5, 0.6667, 0.0727], ["C", 0.5, 0.1667, 0.0727], ["C", 0.6667, 0.5, 0.0727], ["C", 0.8333, 0.8333, 0.0727], ["C", 0.6667, 1.0, 0.0727], ["C", 0.8333, 0.3333, 0.0727], ["C", 0.0, 0.6667, 0.0727], ["C", 0.0, 0.1667, 0.0727], ["Si", 0.1667, 0.5, 0.1164], ["Si", 0.3333, 0.8333, 0.1164], ["Si", 0.1667, 1.0, 0.1164], ["Si", 0.3333, 0.3333, 0.1164], ["Si", 0.5, 0.6667, 0.1164], ["Si", 0.5, 0.1667, 0.1164], ["Si", 0.6667, 0.5, 0.1164], ["Si", 0.8333, 0.8333, 0.1164], ["Si", 0.6667, 1.0, 0.1164], ["Si", 0.8333, 0.3333, 0.1164], ["Si", 0.0, 0.6667, 0.1164], ["Si", 0.0, 0.1667, 0.1164], ["C", 0.1667, 0.6667, 0.131], ["C", 0.3333, 0.0, 0.131], ["C", 0.1667, 0.1667, 0.131], ["C", 0.3333, 0.5, 0.131], ["C", 0.5, 0.8333, 0.131], ["C", 0.5, 0.3333, 0.131], ["C", 0.6667, 0.6667, 0.131], ["C", 0.8333, 0.0, 0.131], ["C", 0.6667, 0.1667, 0.131], ["C", 0.8333, 0.5, 0.131], ["C", 0.0, 0.8333, 0.131], ["C", 0.0, 0.3333, 0.131], ["Si", 0.1667, 0.6667, 0.1747], ["Si", 0.3333, 0.0, 0.1747], ["Si", 0.1667, 0.1667, 0.1747], ["Si", 0.3333, 0.5, 0.1747], ["Si", 0.5, 0.8333, 0.1747], ["Si", 0.5, 0.3333, 0.1747], ["Si", 0.6667, 0.6667, 0.1747], ["Si", 0.8333, 0.0, 0.1747], ["Si", 0.6667, 0.1667, 0.1747], ["Si", 0.8333, 0.5, 0.1747], ["Si", 0.0, 0.8333, 0.1747], ["Si", 0.0, 0.3333, 0.1747], ["C", 1.0, 0.5, 0.1891], ["C", 0.1667, 0.8333, 0.1891], ["C", 0.0, 0.0, 0.1891], ["C", 0.1667, 0.3333, 0.1891], ["C", 0.3333, 0.6667, 0.1891], ["C", 0.3333, 0.1667, 0.1891], ["C", 0.5, 0.5, 0.1891], ["C", 0.6667, 0.8333, 0.1891], ["C", 0.5, 1.0, 0.1891], ["C", 0.6667, 0.3333, 0.1891], ["C", 0.8333, 0.6667, 0.1891], ["C", 0.8333, 0.1667, 0.1891], ["Si", 1.0, 0.5, 0.2329], ["Si", 0.1667, 0.8333, 0.2329], ["Si", 0.0, 0.0, 0.2329], ["Si", 0.1667, 0.3333, 0.2329], ["Si", 0.3333, 0.6667, 0.2329], ["Si", 0.3333, 0.1667, 0.2329], ["Si", 0.5, 0.5, 0.2329], ["Si", 0.6667, 0.8333, 0.2329], ["Si", 0.5, 1.0, 0.2329], ["Si", 0.6667, 0.3333, 0.2329], ["Si", 0.8333, 0.6667, 0.2329], ["Si", 0.8333, 0.1667, 0.2329], ["C", 0.1667, 0.6667, 0.2475], ["C", 0.3333, 0.0, 0.2475], ["C", 0.1667, 0.1667, 0.2475], ["C", 0.3333, 0.5, 0.2475], ["C", 0.5, 0.8333, 0.2475], ["C", 0.5, 0.3333, 0.2475], ["C", 0.6667, 0.6667, 0.2475], ["C", 0.8333, 0.0, 0.2475], ["C", 0.6667, 0.1667, 0.2475], ["C", 0.8333, 0.5, 0.2475], ["C", 0.0, 0.8333, 0.2475], ["C", 0.0, 0.3333, 0.2475], ["H", 0.1667, 0.6667, 0.2722], ["H", 0.3333, 0.0, 0.2722], ["H", 0.1667, 0.1667, 0.2722], ["H", 0.3333, 0.5, 0.2722], ["H", 0.5, 0.8333, 0.2722], ["H", 0.5, 0.3333, 0.2722], ["H", 0.6667, 0.6667, 0.2722], ["H", 0.8333, 0.0, 0.2722], ["H", 0.6667, 0.1667, 0.2722], ["H", 0.8333, 0.5, 0.2722], ["H", 0.0, 0.8333, 0.2722], ["H", 0.0, 0.3333, 0.2722], ["O", 0.0259, 0.5061, 0.6712], ["O", 0.3423, 0.8386, 0.7247], ["O", 0.3069, 0.0837, 0.7811], ["Zr", 0.99, 0.1942, 0.9347], ["Zr", 0.9415, 0.8109, 0.7044], ["Zr", 0.1914, 0.8774, 0.7598], ["O", 0.2358, 0.7379, 0.7815], ["O", 0.1628, 0.5148, 0.729], ["O", 0.2107, 0.7176, 0.857], ["O", 0.7738, 0.1272, 0.785], ["O", 0.0116, 0.3923, 0.8505], ["O", 0.7119, 0.5973, 0.8035], ["O", 0.7671, 0.8783, 0.7861], ["O", 0.9198, 0.6705, 0.8446], ["O", 0.6852, 0.538, 0.7355], ["O", 0.8423, 0.1155, 0.8444], ["Zr", 0.4922, 0.4918, 0.7219], ["Zr", 0.7199, 0.4037, 0.7611], ["O", 0.0113, 0.5232, 0.9622], ["O", 0.3424, 0.6725, 0.9625], ["O", 0.6784, 0.231, 0.8393], ["Zr", 0.7471, 0.4564, 0.8388], ["O", 0.8514, 0.6644, 0.9628], ["Zr", 0.4769, 0.1217, 0.8142], ["O", 0.8156, 0.8617, 0.7263], ["Hf", 0.9046, 0.9862, 0.8722], ["Zr", 0.0024, 0.3436, 0.7034], ["O", 0.3114, 0.2915, 0.7311], ["Zr", 0.5283, 0.8398, 0.7033], ["O", 0.7096, 0.57, 0.915], ["Zr", 0.1789, 0.1557, 0.6982], ["O", 0.8347, 0.6722, 0.6706], ["O", 0.1586, 0.4531, 0.7991], ["O", 0.1538, 0.3257, 0.9613], ["Zr", 0.8492, 0.0333, 0.7512], ["O", 0.3316, 0.4886, 0.8781], ["Zr", 0.1971, 0.7028, 0.939], ["O", 0.5924, 0.1047, 0.9048], ["O", 0.4206, 0.643, 0.817], ["Zr", 0.0944, 0.8043, 0.8727], ["O", 0.0358, 0.7093, 0.7281], ["O", 0.6705, 0.8497, 0.9632], ["Hf", 0.8394, 0.4827, 0.929], ["O", 0.135, 0.9863, 0.7249], ["O", 0.6533, 0.8299, 0.6708], ["Zr", 0.2279, 0.5482, 0.847], ["Hf", 0.2495, 0.2398, 0.7794], ["O", 0.0055, 0.9891, 0.6711], ["O", 0.5625, 0.2342, 0.7387], ["Zr", 0.4978, 0.5051, 0.9089], ["O", 0.4957, 0.9482, 0.8088], ["O", 0.6921, 0.3485, 0.9602], ["O", 0.5185, 0.0058, 0.6727], ["O", 0.864, 0.4295, 0.7966], ["Zr", 0.7826, 0.2212, 0.8807], ["O", 0.6591, 0.326, 0.671], ["O", 0.2192, 0.9977, 0.8986], ["O", 0.3437, 0.6931, 0.6716], ["O", 0.8368, 0.3391, 0.7279], ["O", 0.4932, 0.4979, 0.675], ["O", 0.829, 0.1553, 0.9639], ["O", 0.0084, 0.1753, 0.7216], ["O", 0.8355, 0.1981, 0.6723], ["Zr", 0.5759, 0.9146, 0.9277], ["Zr", 0.948, 0.2997, 0.8085], ["O", 0.5888, 0.7333, 0.911], ["O", 0.4038, 0.4594, 0.7733], ["O", 0.1525, 0.3188, 0.6717], ["Hf", 0.2625, 0.1837, 0.8695], ["O", 0.0506, 0.9639, 0.8453], ["O", 0.4698, 0.6657, 0.7325], ["O", 0.9715, 0.9934, 0.9595], ["Hf", 0.4977, 0.5047, 0.8175], ["Zr", 0.1769, 0.6889, 0.7002], ["O", 0.9217, 0.8447, 0.8993], ["O", 0.1464, 0.8206, 0.6705], ["O", 0.5019, 0.0035, 0.9622], ["O", 0.6743, 0.0217, 0.7254], ["O", 0.5778, 0.474, 0.8569], ["Zr", 0.397, 0.0817, 0.9253], ["O", 0.0393, 0.1712, 0.7825], ["O", 0.3052, 0.2997, 0.8254], ["O", 0.4133, 0.2741, 0.9026], ["Zr", 0.3003, 0.6064, 0.7692], ["O", 0.0806, 0.1696, 0.8908], ["O", 0.0173, 0.8391, 0.7816], ["Zr", 0.7878, 0.7762, 0.9344], ["O", 0.0313, 0.6582, 0.9086], ["O", 0.3428, 0.1561, 0.9616], ["Hf", 0.8765, 0.795, 0.8138], ["O", 0.7437, 0.8372, 0.8446], ["O", 0.4924, 0.5017, 0.9573], ["Zr", 0.6801, 0.9567, 0.8161], ["O", 0.7912, 0.0275, 0.9066], ["O", 0.7794, 0.4102, 0.884], ["O", 0.3661, 0.8515, 0.9138], ["O", 0.5717, 0.3361, 0.799], ["O", 0.3519, 0.0803, 0.8484], ["Zr", 0.6487, 0.1888, 0.7033], ["O", 0.1837, 0.849, 0.9631], ["O", 0.9248, 0.3299, 0.9155], ["O", 0.3321, 0.1678, 0.6704]]}, "structure_after_r2scan": {"lattice_angstrom": [[9.228, 5.328, 0.0], [-9.228, 5.328, 0.0], [0.0, 0.0, 43.245]], "sites_fractional": [["Si", 0.0021, 0.4998, 0.633], ["Si", 0.1618, 0.8315, 0.633], ["Si", 0.9979, 0.9959, 0.633], ["Si", 0.1642, 0.3306, 0.6337], ["Si", 0.3349, 0.6696, 0.6333], ["Si", 0.3345, 0.166, 0.6332], ["Si", 0.4982, 0.4986, 0.6366], ["Si", 0.6647, 0.8309, 0.6335], ["Si", 0.5014, 0.9991, 0.6341], ["Si", 0.6644, 0.3322, 0.634], ["Si", 0.8307, 0.6643, 0.6333], ["Si", 0.8315, 0.1696, 0.6344], ["C", 0.167, 0.667, 0.6189], ["C", 0.333, 0.9978, 0.6199], ["C", 0.1656, 0.1648, 0.6192], ["C", 0.3323, 0.4995, 0.6208], ["C", 0.5003, 0.8337, 0.6187], ["C", 0.4995, 0.3347, 0.6197], ["C", 0.6636, 0.6637, 0.6198], ["C", 0.8324, 0.001, 0.6205], ["C", 0.6652, 0.1661, 0.6191], ["C", 0.8335, 0.4983, 0.6199], ["C", 0.9969, 0.8311, 0.6182], ["C", 0.9994, 0.3324, 0.6191], ["Si", 0.1668, 0.6667, 0.5753], ["Si", 0.3335, 0.9994, 0.5758], ["Si", 0.1663, 0.1663, 0.5755], ["Si", 0.3335, 0.4999, 0.5762], ["Si", 0.5, 0.8335, 0.5754], ["Si", 0.5001, 0.3341, 0.5759], ["Si", 0.6655, 0.6655, 0.5759], ["Si", 0.833, 0.0003, 0.576], ["Si", 0.6663, 0.1663, 0.5756], ["Si", 0.8333, 0.4995, 0.5758], ["Si", 0.9993, 0.8329, 0.5751], ["Si", 0.9997, 0.3329, 0.5755], ["C", 0.1667, 0.5, 0.561], ["C", 0.3333, 0.8333, 0.561], ["C", 0.1667, 1.0, 0.561], ["C", 0.3333, 0.3333, 0.561], ["C", 0.5, 0.6667, 0.561], ["C", 0.5, 0.1667, 0.561], ["C", 0.6667, 0.5, 0.561], ["C", 0.8333, 0.8333, 0.561], ["C", 0.6667, 1.0, 0.561], ["C", 0.8333, 0.3333, 0.561], ["C", 0.0, 0.6667, 0.561], ["C", 0.0, 0.1667, 0.561], ["Si", 0.1667, 0.5, 0.5172], ["Si", 0.3333, 0.8333, 0.5172], ["Si", 0.1667, 1.0, 0.5172], ["Si", 0.3333, 0.3333, 0.5172], ["Si", 0.5, 0.6667, 0.5172], ["Si", 0.5, 0.1667, 0.5172], ["Si", 0.6667, 0.5, 0.5172], ["Si", 0.8333, 0.8333, 0.5172], ["Si", 0.6667, 1.0, 0.5172], ["Si", 0.8333, 0.3333, 0.5172], ["Si", 0.0, 0.6667, 0.5172], ["Si", 0.0, 0.1667, 0.5172], ["C", 0.1667, 0.6667, 0.5027], ["C", 0.3333, 0.0, 0.5027], ["C", 0.1667, 0.1667, 0.5027], ["C", 0.3333, 0.5, 0.5027], ["C", 0.5, 0.8333, 0.5027], ["C", 0.5, 0.3333, 0.5027], ["C", 0.6667, 0.6667, 0.5027], ["C", 0.8333, 0.0, 0.5027], ["C", 0.6667, 0.1667, 0.5027], ["C", 0.8333, 0.5, 0.5027], ["C", 0.0, 0.8333, 0.5027], ["C", 0.0, 0.3333, 0.5027], ["Si", 0.1667, 0.6667, 0.459], ["Si", 0.3333, 0.0, 0.459], ["Si", 0.1667, 0.1667, 0.459], ["Si", 0.3333, 0.5, 0.459], ["Si", 0.5, 0.8333, 0.459], ["Si", 0.5, 0.3333, 0.459], ["Si", 0.6667, 0.6667, 0.459], ["Si", 0.8333, 0.0, 0.459], ["Si", 0.6667, 0.1667, 0.459], ["Si", 0.8333, 0.5, 0.459], ["Si", 0.0, 0.8333, 0.459], ["Si", 0.0, 0.3333, 0.459], ["C", 1.0, 0.5, 0.4446], ["C", 0.1667, 0.8333, 0.4446], ["C", 0.0, 0.0, 0.4446], ["C", 0.1667, 0.3333, 0.4446], ["C", 0.3333, 0.6667, 0.4446], ["C", 0.3333, 0.1667, 0.4446], ["C", 0.5, 0.5, 0.4446], ["C", 0.6667, 0.8333, 0.4446], ["C", 0.5, 1.0, 0.4446], ["C", 0.6667, 0.3333, 0.4446], ["C", 0.8333, 0.6667, 0.4446], ["C", 0.8333, 0.1667, 0.4446], ["Si", 1.0, 0.5, 0.4008], ["Si", 0.1667, 0.8333, 0.4008], ["Si", 0.0, 0.0, 0.4008], ["Si", 0.1667, 0.3333, 0.4008], ["Si", 0.3333, 0.6667, 0.4008], ["Si", 0.3333, 0.1667, 0.4008], ["Si", 0.5, 0.5, 0.4008], ["Si", 0.6667, 0.8333, 0.4008], ["Si", 0.5, 1.0, 0.4008], ["Si", 0.6667, 0.3333, 0.4008], ["Si", 0.8333, 0.6667, 0.4008], ["Si", 0.8333, 0.1667, 0.4008], ["C", 0.1667, 0.6667, 0.3862], ["C", 0.3333, 0.0, 0.3862], ["C", 0.1667, 0.1667, 0.3862], ["C", 0.3333, 0.5, 0.3862], ["C", 0.5, 0.8333, 0.3862], ["C", 0.5, 0.3333, 0.3862], ["C", 0.6667, 0.6667, 0.3862], ["C", 0.8333, 0.0, 0.3862], ["C", 0.6667, 0.1667, 0.3862], ["C", 0.8333, 0.5, 0.3862], ["C", 0.0, 0.8333, 0.3862], ["C", 0.0, 0.3333, 0.3862], ["H", 0.1667, 0.6667, 0.3615], ["H", 0.3333, 0.0, 0.3615], ["H", 0.1667, 0.1667, 0.3615], ["H", 0.3333, 0.5, 0.3615], ["H", 0.5, 0.8333, 0.3615], ["H", 0.5, 0.3333, 0.3615], ["H", 0.6667, 0.6667, 0.3615], ["H", 0.8333, 0.0, 0.3615], ["H", 0.6667, 0.1667, 0.3615], ["H", 0.8333, 0.5, 0.3615], ["H", 0.0, 0.8333, 0.3615], ["H", 0.0, 0.3333, 0.3615], ["Si", 0.0011, 0.5018, 0.0007], ["Si", 0.1703, 0.838, 0.0013], ["Si", 0.9952, 0.9986, 0.9982], ["Si", 0.1652, 0.3323, 0.9993], ["Si", 0.3366, 0.6666, 0.0006], ["Si", 0.3351, 0.166, 0.9994], ["Si", 0.4979, 0.4983, 0.9959], ["Si", 0.6676, 0.8366, 0.0016], ["Si", 0.5004, 0.0011, 0.0007], ["Si", 0.6698, 0.3346, 0.9986], ["Si", 0.8367, 0.6651, 0.001], ["Si", 0.8311, 0.1648, 0.0014], ["C", 0.169, 0.6684, 0.0146], ["C", 0.3354, 0.0018, 0.0153], ["C", 0.1659, 0.165, 0.0129], ["C", 0.3338, 0.4983, 0.0133], ["C", 0.5005, 0.8342, 0.015], ["C", 0.5018, 0.3352, 0.0126], ["C", 0.6665, 0.6657, 0.0128], ["C", 0.8338, 0.0001, 0.0157], ["C", 0.666, 0.1678, 0.0146], ["C", 0.8343, 0.4992, 0.015], ["C", 0.0012, 0.8353, 0.014], ["C", 0.0001, 0.3342, 0.0144], ["Si", 0.167, 0.6668, 0.0583], ["Si", 0.3338, 0.0005, 0.0585], ["Si", 0.1661, 0.1659, 0.0574], ["Si", 0.3336, 0.4992, 0.0576], ["Si", 0.5, 0.8336, 0.0585], ["Si", 0.5004, 0.3341, 0.0571], ["Si", 0.666, 0.6657, 0.0575], ["Si", 0.8338, 0.9999, 0.0586], ["Si", 0.6662, 0.167, 0.0582], ["Si", 0.8332, 0.4994, 0.0584], ["Si", 0.0002, 0.8343, 0.058], ["Si", 0.0001, 0.3336, 0.0581], ["C", 0.1667, 0.5, 0.0727], ["C", 0.3333, 0.8333, 0.0727], ["C", 0.1667, 1.0, 0.0727], ["C", 0.3333, 0.3333, 0.0727], ["C", 0.5, 0.6667, 0.0727], ["C", 0.5, 0.1667, 0.0727], ["C", 0.6667, 0.5, 0.0727], ["C", 0.8333, 0.8333, 0.0727], ["C", 0.6667, 1.0, 0.0727], ["C", 0.8333, 0.3333, 0.0727], ["C", 0.0, 0.6667, 0.0727], ["C", 0.0, 0.1667, 0.0727], ["Si", 0.1667, 0.5, 0.1164], ["Si", 0.3333, 0.8333, 0.1164], ["Si", 0.1667, 1.0, 0.1164], ["Si", 0.3333, 0.3333, 0.1164], ["Si", 0.5, 0.6667, 0.1164], ["Si", 0.5, 0.1667, 0.1164], ["Si", 0.6667, 0.5, 0.1164], ["Si", 0.8333, 0.8333, 0.1164], ["Si", 0.6667, 1.0, 0.1164], ["Si", 0.8333, 0.3333, 0.1164], ["Si", 0.0, 0.6667, 0.1164], ["Si", 0.0, 0.1667, 0.1164], ["C", 0.1667, 0.6667, 0.131], ["C", 0.3333, 0.0, 0.131], ["C", 0.1667, 0.1667, 0.131], ["C", 0.3333, 0.5, 0.131], ["C", 0.5, 0.8333, 0.131], ["C", 0.5, 0.3333, 0.131], ["C", 0.6667, 0.6667, 0.131], ["C", 0.8333, 0.0, 0.131], ["C", 0.6667, 0.1667, 0.131], ["C", 0.8333, 0.5, 0.131], ["C", 0.0, 0.8333, 0.131], ["C", 0.0, 0.3333, 0.131], ["Si", 0.1667, 0.6667, 0.1747], ["Si", 0.3333, 0.0, 0.1747], ["Si", 0.1667, 0.1667, 0.1747], ["Si", 0.3333, 0.5, 0.1747], ["Si", 0.5, 0.8333, 0.1747], ["Si", 0.5, 0.3333, 0.1747], ["Si", 0.6667, 0.6667, 0.1747], ["Si", 0.8333, 0.0, 0.1747], ["Si", 0.6667, 0.1667, 0.1747], ["Si", 0.8333, 0.5, 0.1747], ["Si", 0.0, 0.8333, 0.1747], ["Si", 0.0, 0.3333, 0.1747], ["C", 1.0, 0.5, 0.1891], ["C", 0.1667, 0.8333, 0.1891], ["C", 0.0, 0.0, 0.1891], ["C", 0.1667, 0.3333, 0.1891], ["C", 0.3333, 0.6667, 0.1891], ["C", 0.3333, 0.1667, 0.1891], ["C", 0.5, 0.5, 0.1891], ["C", 0.6667, 0.8333, 0.1891], ["C", 0.5, 1.0, 0.1891], ["C", 0.6667, 0.3333, 0.1891], ["C", 0.8333, 0.6667, 0.1891], ["C", 0.8333, 0.1667, 0.1891], ["Si", 1.0, 0.5, 0.2329], ["Si", 0.1667, 0.8333, 0.2329], ["Si", 0.0, 0.0, 0.2329], ["Si", 0.1667, 0.3333, 0.2329], ["Si", 0.3333, 0.6667, 0.2329], ["Si", 0.3333, 0.1667, 0.2329], ["Si", 0.5, 0.5, 0.2329], ["Si", 0.6667, 0.8333, 0.2329], ["Si", 0.5, 1.0, 0.2329], ["Si", 0.6667, 0.3333, 0.2329], ["Si", 0.8333, 0.6667, 0.2329], ["Si", 0.8333, 0.1667, 0.2329], ["C", 0.1667, 0.6667, 0.2475], ["C", 0.3333, 0.0, 0.2475], ["C", 0.1667, 0.1667, 0.2475], ["C", 0.3333, 0.5, 0.2475], ["C", 0.5, 0.8333, 0.2475], ["C", 0.5, 0.3333, 0.2475], ["C", 0.6667, 0.6667, 0.2475], ["C", 0.8333, 0.0, 0.2475], ["C", 0.6667, 0.1667, 0.2475], ["C", 0.8333, 0.5, 0.2475], ["C", 0.0, 0.8333, 0.2475], ["C", 0.0, 0.3333, 0.2475], ["H", 0.1667, 0.6667, 0.2722], ["H", 0.3333, 0.0, 0.2722], ["H", 0.1667, 0.1667, 0.2722], ["H", 0.3333, 0.5, 0.2722], ["H", 0.5, 0.8333, 0.2722], ["H", 0.5, 0.3333, 0.2722], ["H", 0.6667, 0.6667, 0.2722], ["H", 0.8333, 0.0, 0.2722], ["H", 0.6667, 0.1667, 0.2722], ["H", 0.8333, 0.5, 0.2722], ["H", 0.0, 0.8333, 0.2722], ["H", 0.0, 0.3333, 0.2722], ["O", 0.0231, 0.502, 0.6714], ["O", 0.3387, 0.8326, 0.7245], ["O", 0.3012, 0.0737, 0.7816], ["Zr", 0.9856, 0.187, 0.935], ["Zr", 0.9407, 0.8067, 0.7036], ["Zr", 0.1888, 0.87, 0.7595], ["O", 0.2343, 0.7323, 0.7816], ["O", 0.1586, 0.5098, 0.7288], ["O", 0.2011, 0.7051, 0.8585], ["O", 0.7675, 0.1166, 0.7852], ["O", 0.0046, 0.3802, 0.8507], ["O", 0.7052, 0.5888, 0.8046], ["O", 0.7662, 0.8718, 0.7861], ["O", 0.9128, 0.6618, 0.845], ["O", 0.6752, 0.5233, 0.7366], ["O", 0.8314, 0.1048, 0.8446], ["Zr", 0.4876, 0.4853, 0.7216], ["Zr", 0.7129, 0.3888, 0.7612], ["O", 0.0079, 0.5202, 0.9624], ["O", 0.3405, 0.6719, 0.9626], ["O", 0.6655, 0.222, 0.8408], ["Zr", 0.7392, 0.4487, 0.8393], ["O", 0.847, 0.6616, 0.9629], ["Zr", 0.4693, 0.1127, 0.815], ["O", 0.8149, 0.8539, 0.7269], ["Hf", 0.8962, 0.9781, 0.8721], ["Zr", 0.9995, 0.3382, 0.7031], ["O", 0.3101, 0.2841, 0.7311], ["Zr", 0.5241, 0.8319, 0.7029], ["O", 0.7028, 0.5625, 0.9152], ["Zr", 0.1764, 0.1506, 0.698], ["O", 0.8306, 0.6669, 0.6708], ["O", 0.1494, 0.4468, 0.7991], ["O", 0.1486, 0.321, 0.9613], ["Zr", 0.8455, 0.026, 0.7508], ["O", 0.3228, 0.4799, 0.8787], ["Zr", 0.1919, 0.6959, 0.9388], ["O", 0.5862, 0.0979, 0.9057], ["O", 0.4146, 0.6336, 0.8172], ["Zr", 0.0865, 0.7971, 0.8729], ["O", 0.0335, 0.705, 0.7278], ["O", 0.6671, 0.8449, 0.9634], ["Hf", 0.8352, 0.4766, 0.9292], ["O", 0.1312, 0.9834, 0.7256], ["O", 0.6522, 0.8252, 0.671], ["Zr", 0.2205, 0.5389, 0.8471], ["Hf", 0.2446, 0.2291, 0.7789], ["O", 0.0031, 0.9863, 0.6712], ["O", 0.5587, 0.2169, 0.7396], ["Zr", 0.4917, 0.4961, 0.9091], ["O", 0.4893, 0.9403, 0.81], ["O", 0.6902, 0.3457, 0.9608], ["O", 0.516, 0.0003, 0.6727], ["O", 0.8532, 0.416, 0.7977], ["Zr", 0.7736, 0.213, 0.8812], ["O", 0.6566, 0.3221, 0.6716], ["O", 0.2096, 0.9897, 0.8991], ["O", 0.3413, 0.6892, 0.6716], ["O", 0.8337, 0.331, 0.7282], ["O", 0.491, 0.4949, 0.675], ["O", 0.8275, 0.1532, 0.9642], ["O", 0.0065, 0.1715, 0.722], ["O", 0.8323, 0.193, 0.6725], ["Zr", 0.5683, 0.9066, 0.9282], ["Zr", 0.9412, 0.289, 0.8087], ["O", 0.5811, 0.7252, 0.9114], ["O", 0.3946, 0.4503, 0.7736], ["O", 0.1506, 0.315, 0.672], ["Hf", 0.2545, 0.1747, 0.8697], ["O", 0.0413, 0.9541, 0.8454], ["O", 0.4669, 0.6598, 0.7329], ["O", 0.9694, 0.991, 0.9599], ["Hf", 0.4913, 0.4948, 0.8173], ["Zr", 0.1738, 0.684, 0.6997], ["O", 0.9138, 0.8368, 0.8992], ["O", 0.1427, 0.8175, 0.6708], ["O", 0.4988, 0.9991, 0.9625], ["O", 0.6701, 0.0126, 0.7253], ["O", 0.568, 0.4637, 0.8574], ["Zr", 0.388, 0.0724, 0.9261], ["O", 0.0353, 0.1616, 0.783], ["O", 0.2979, 0.2891, 0.8252], ["O", 0.4043, 0.2648, 0.9028], ["Zr", 0.2942, 0.5975, 0.7692], ["O", 0.0728, 0.1609, 0.8907], ["O", 0.0158, 0.8273, 0.7824], ["Zr", 0.7805, 0.7692, 0.9343], ["O", 0.024, 0.6536, 0.9093], ["O", 0.3413, 0.1541, 0.962], ["Hf", 0.872, 0.7868, 0.8137], ["O", 0.7372, 0.8275, 0.8446], ["O", 0.4903, 0.4979, 0.9578], ["Zr", 0.6718, 0.9436, 0.8159], ["O", 0.785, 0.0183, 0.9071], ["O", 0.7744, 0.404, 0.8843], ["O", 0.3608, 0.8473, 0.914], ["O", 0.5638, 0.3273, 0.7993], ["O", 0.3392, 0.0665, 0.8486], ["Zr", 0.6456, 0.1809, 0.7027], ["O", 0.1842, 0.8457, 0.963], ["O", 0.9174, 0.322, 0.9158], ["O", 0.3306, 0.1643, 0.6707]]}, "definitions": "The barrier for holes is the channel's valence edge less the insulator's, and that for electrons is the insulator's conduction edge less the channel's. By our own rule, the glass's valence edge passes over one filled level for every 20 anions, which in oxides usually puts it 0.2 to 0.7 eV under the highest, and with nitrogen can put it further. Its conduction edge passes over up to as many empty levels that are spread over fewer than ten atoms.", "run_times": ["r²SCAN and HSE06 on the channel's crystal (8 atoms): 8 s on 16 vCPUs (Intel Xeon).", "melt, quench and vibrations of the glass with PET-MAD, 6 runs (105 atoms): 776 to 2,480 s each on 4 vCPUs (AMD EPYC, Intel Xeon).", "r²SCAN relaxation of the glass in the DFT code, 6 runs (105 atoms): 126 to 591 s each on 16 vCPUs (AMD EPYC, Intel Xeon).", "levels of the glass in the DFT code, once with HSE06 and twice with dielectric-dependent PBE0, 6 runs (105 atoms): 230 to 538 s each on 16 vCPUs (AMD EPYC, Intel Xeon).", "melt and quench of the insulator on the channel with PET-MAD, 10 runs (270 atoms): 775 to 1,828 s each on 16 vCPUs (AMD EPYC, Intel Xeon).", "r²SCAN relaxation of the stack in the DFT code, 10 runs (366 atoms): 192 to 492 s each on 16 vCPUs (AMD EPYC, Intel Xeon)."]}